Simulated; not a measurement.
{"title": "Later ligand exchange, on amorphous SiO₂ with 4.1 OH per nm²: first SiH₂(NMe₂)₂ binds at O–H and loses NMe₂ as HNMe₂; and in this step the grafted group loses NMe₂ as HNMe₂ to another O–H", "sort": "later ligand exchange", "process": "Steps of this sort occur in a precursor's half-cycle of atomic layer deposition. These molecules and this surface are one of many combinations that were calculated for comparison, and need not be a working process.", "equation": "O–H* + O–SiH₂(NMe₂)* → (O)₂SiH₂* + HNMe₂", "notation": "A star marks what is bound to the surface. The atoms before a grafted atom count the surface's hydrogens that its ligands have taken, and it may be bonded to more. NMe₂ is dimethylamido.", "surface": "amorphous SiO₂ with 4.1 OH per nm², carrying the product of O–H* + SiH₂(NMe₂)₂ → O–SiH₂(NMe₂)* + HNMe₂. Its Si atom is bonded to one O of the face's own", "molecules": ["SiH₂(NMe₂)₂, bis(dimethylamino)silane", "HNMe₂, dimethylamine"], "series": [{"series": "on amorphous SiO₂ with 4.1 OH per nm²: first SiH₂L₂ binds at O–H and loses L as HL; and in this step the grafted group loses L as HL to another O–H", "what_changes": "the ligand L", "here": "NMe₂"}, {"series": "on amorphous SiO₂ with 4.1 OH per nm²: first a precursor of Si binds at O–H and loses NMe₂ as HNMe₂; and in this step the grafted group loses NMe₂ as HNMe₂ to another O–H", "what_changes": "the rest of the precursor", "here": "SiH₂(NMe₂)₂"}, {"series": "on amorphous SiO₂ with 4.1 OH per nm²: SiH₂(NMe₂)₂ loses one NMe₂ after another, the first as it arrives from the gas", "what_changes": "the number of ligands already lost", "here": 1}], "method": {"slab": "The slab was cut from a glass that the learned potential PET-MAD-S 1.6 quenched from the melt, and that r²SCAN+rVV10 relaxed to zero stress. Its lower part is held, and the cut bonds there are capped with H or OH. That potential chose which silanols to condense, and annealed the top, and r²SCAN+rVV10 then chose among several forms. This is one patch of 1.5 nm² of one glass, whose sites differ from each other and from other patches'. It has strained small rings, and hollows about 5 Å deep. The first exchange was kept to silanols with another Si's within 3.2 Å, so that a second is in reach. For this record DFT relaxed all but the 34 held atoms of the slab's 112 (Si₃₀C₂H₁₉NO₆₀), in a periodic cell of 12.05 by 12.04 Å at 91° (1.45 nm²) that is 27.5 Å high. Any DFT that went into making the slab beforehand, as for its lattice constants, was done in our DFT code, another plane-wave PAW code.", "dft": "Plane-wave PAW DFT in VASP 6.6.1, with a cutoff of 500 eV, the Γ point alone, Gaussian smearing of 0.01 eV and a dipole correction. Each gas is one molecule in a box, at the same cutoff. The PAW datasets are VASP's C_GW_new, H_GW, N_GW_new, O_GW_new and Si, whose projectors are applied in real space on slabs. Structures were converged on r²SCAN+rVV10's own forces, to 0.03 eV/Å unless a doubt says otherwise, by our optimiser, in which a learned potential only chooses the next point. Each energy is then a single point from a fresh start, with its total moment held at a whole number. Where a closed shell on a slab had orbitals that polarise easily, or a narrow gap, a start with opposed moments was tried too, and a triplet if that won, if the gap was narrow or, in r²SCAN+rVV10, if one atom had filled and empty levels close together. A molecule with a small gap was tried at other total moments. Other methods began from r²SCAN+rVV10's moments, and on a slab kept an open shell's total. The lowest state is given, and that search can miss a lower one. The values in HSE06-D3(BJ), rev-vdW-DF2 and RPBE are such single points on r²SCAN+rVV10's structures, and not those methods' own minima or saddles. RPBE has no dispersion term, so can put a state that dispersion binds, as it does a large adsorbed molecule, far too high. Short launches in RPBE start each run, seed its spins, and print the charges of r²SCAN+rVV10's orbitals, which they then hold still. Their energies and forces, of which VASP can warn, aren't used.", "search": "Paths were searched with the potential PET-MAD (PET-MAD-S 1.6, learned from r²SCAN without spin), with D3(BJ) added. From 5 choices of reacting atoms it relaxed 224 poses with the bonds half made, tried to climb from 32 of them to saddles, and drove the bonds from 20 other starts, and found 38 paths, repeats included. The choices were of these sorts: at an OH bonded to one Si, with that group's own hydrogen; at an OH bonded to one Si, whose proton is passed on by an OH bonded to one Si. A second learned potential made 178 further searches for saddles. 8 of the lowest paths were then tried in DFT. The record gives one that runs downhill from the gas if there is one, and otherwise the lowest, preferring those without side reactions. Each saddle has a negative curvature in DFT, and was followed down on both sides. A lower path, or another reaction altogether, may exist.", "clusters": "A value “on a cluster” is the slab's in HSE06-D3(BJ), plus the named method's less HSE06-D3(BJ)'s on C2H13NO2Si2, which is cut from each structure around the reacting atoms, with H on its 4 cut bonds. A gas is its own cluster. Those runs are PySCF's, all-electron and scalar-relativistic (X2C), with density fitting and no counterpoise correction. The functionals are in x2c-TZVPPall with added diffuse functions, and the VV10 and rVV10 terms are evaluated on densities that were converged without them. CCSD(T) is on restricted Hartree–Fock orbitals in x2c-TZVPPall, with a frozen core, and without the empty natural orbitals that MP2 and HSE06 hardly fill. MP2 adds those orbitals and the step to x2c-QZVPPall with diffuse functions, without extrapolating. Whatever the cluster leaves out, such as most of a molecule's binding by dispersion, stays the hybrid's. As a test of the cut, the change from r²SCAN+rVV10 to HSE06-D3(BJ) in the barrier differs by 0.01 eV between cluster and slab, or 2% of that value. In six other cases, ωB97M-V's values on a cluster lay a mean 0.07 eV (6%) from its values on the whole slab in our DFT code, mostly binding more, and 0.19 eV (25%) for one adsorption.", "zero_point_terms": "They are harmonic, from the vibrations of 16 atoms at and around the reacting bonds, with all the others held. Each is for r²SCAN+rVV10's own states, and needn't suit a method whose value is between others. DFT's are from central differences of 0.03 Å, which soften the turning of an X–H, so that a free H₂'s or HF's reads up to about 200i cm⁻¹. "}, "known_errors": ["This sort of step missed our check against measurements. Against 4 measured apparent activation energies, of silanes with silica's OH and of water with Al–CH₃, with zero-point terms added, r²SCAN+rVV10 was off by 0.27 eV on average (31% of their mean size), and too low in 2. On the same structures the error was 0.26 eV (30%) in HSE06-D3(BJ), 0.28 eV (33%) in rev-vdW-DF2, 0.48 eV (56%) in RPBE. Of 5 differences over 0.3 eV between those cases, r²SCAN+rVV10 had the right sign in 3, and was off by 0.45 eV (55%) on average. One reference was measured in supercritical CO₂, and one is our slope through two measured rates. No barrier of a metal precursor, or on a nitride, was checked. As a rough test of energies, one molecule's ligand exchanges in r²SCAN+rVV10 released this share of a whole cycle's measured heat, which includes the film's condensation: 72% for Al₂O₃. These checks, and any counts of repeated searches, are from calculations in our DFT code, another code. On our DFT code's structures for 81 cases, VASP's barriers and energies differed from that code's by a mean 0.016 eV in r²SCAN+rVV10 (1.4% of their mean size), by 0.009 eV or less in HSE06-D3(BJ) and RPBE (under 1%), and by 0.031 eV in rev-vdW-DF2 (3%). In the 38 quickest of 64 cases that were repeated whole, r²SCAN+rVV10's values differed by a median 0.013 eV (1%). But three of those searches ended with another path or site, and had values up to fourfold, or 1.5 eV, apart.", "In 97 random steps of this kind, searched with one potential, a second search with twice the tries found a path more than 0.1 eV lower, or one with no barrier, in 16, where barriers averaged 0.9 eV. Three slower ones hadn't ended, and neither search can find a mechanism that wasn't among its routes.", "In our DFT code, a finer k-mesh moved barriers and reaction energies by under 0.01 eV on average (under 1%), and by 0.17 eV at most.", "Energies are electronic ones, extrapolated to no smearing, with no zero-point, thermal or entropy terms and no spin–orbit coupling. They hold for this slab and coverage, and the slab's size wasn't varied for this case."], "reacting_bonds": {"site_and_mechanism": "at an OH bonded to one Si, with that group's own hydrogen", "bonds_to_form": ["H97–N105", "Si101–O96"], "bonds_to_break": ["O96–H97"], "bonds_free_to_break_or_stay": ["Si101–N105"]}, "outcome": "One saddle was found on the path. The path's largest rise is from the path's end to the products apart.", "values": [{"quantity": "barrier", "definition": "The energy of the saddle less that of the surface before the step. The path itself starts 0.04 eV above the latter, and no barrier between those two was calculated.", "eV": {"r²SCAN+rVV10": 0.38, "CCSD(T) on a cluster": 0.44, "HSE06-D3(BJ)": 0.44, "rev-vdW-DF2": 0.36, "RPBE": 0.5, "ωB97M-V on a cluster": 0.42}, "agreement": "The slab's 3 methods with dispersion span 0.08 eV, or 21% of r²SCAN+rVV10's value.", "zero_point_term_to_add_eV": {"r²SCAN+rVV10": 0.05}}, {"quantity": "reverse barrier", "definition": "The energy of the saddle less that of the path's end.", "eV": {"r²SCAN+rVV10": 0.84, "CCSD(T) on a cluster": 0.91, "HSE06-D3(BJ)": 0.86, "rev-vdW-DF2": 0.77, "RPBE": 0.9, "ωB97M-V on a cluster": 0.87}, "agreement": "The slab's 3 methods with dispersion span 0.09 eV, or 11% of r²SCAN+rVV10's value.", "zero_point_term_to_add_eV": {"r²SCAN+rVV10": -0.03}}, {"quantity": "largest rise", "definition": "Each method's own largest rise from one state to a later one, between the reactants and the products, among the states that it calculated. In r²SCAN+rVV10 it's from the path's end to the products apart.", "eV": {"r²SCAN+rVV10": 0.7, "CCSD(T) on a cluster": 0.65, "HSE06-D3(BJ)": 0.67, "rev-vdW-DF2": 0.68, "RPBE": 0.5, "ωB97M-V on a cluster": 0.68}, "agreement": "The slab's 3 methods with dispersion span 0.03 eV, or 4% of r²SCAN+rVV10's value.", "zero_point_term_to_add_eV": {"r²SCAN+rVV10": -0.09}}, {"quantity": "reaction energy", "definition": "The energy of the products apart less that of the surface before the step. It's negative where the step releases energy. The surface after was relaxed from this path's end, and may not be in its lowest form.", "eV": {"r²SCAN+rVV10": 0.23, "CCSD(T) on a cluster": 0.19, "HSE06-D3(BJ)": 0.25, "rev-vdW-DF2": 0.27, "RPBE": -0.18, "ωB97M-V on a cluster": 0.22}, "agreement": "The slab's 3 methods with dispersion agree on the sign, and span 0.04 eV, or 17% of r²SCAN+rVV10's value. RPBE, without dispersion, has the opposite sign to r²SCAN+rVV10.", "zero_point_term_to_add_eV": {"r²SCAN+rVV10": -0.01}}, {"quantity": "reaction energy before anything leaves", "definition": "The energy of the path's end less that of the surface before the step.", "eV": {"r²SCAN+rVV10": -0.47, "CCSD(T) on a cluster": -0.46, "HSE06-D3(BJ)": -0.42, "rev-vdW-DF2": -0.41, "RPBE": -0.4, "ωB97M-V on a cluster": -0.45}, "agreement": "The slab's 3 methods with dispersion agree on the sign, and span 0.06 eV, or 13% of r²SCAN+rVV10's value. RPBE, without dispersion, has the same sign as r²SCAN+rVV10.", "zero_point_term_to_add_eV": {"r²SCAN+rVV10": 0.08}}, {"quantity": "desorption energy of what leaves", "definition": "The energy of the products apart less that of the path's end. It includes the surface's relaxation afterwards, and no barrier to it was searched for.", "eV": {"r²SCAN+rVV10": 0.7, "CCSD(T) on a cluster": 0.65, "HSE06-D3(BJ)": 0.67, "rev-vdW-DF2": 0.68, "RPBE": 0.22, "ωB97M-V on a cluster": 0.68}, "agreement": "The slab's 3 methods with dispersion agree on the sign, and span 0.03 eV, or 4% of r²SCAN+rVV10's value. RPBE, without dispersion, has the same sign as r²SCAN+rVV10.", "zero_point_term_to_add_eV": {"r²SCAN+rVV10": -0.09}}], "rate_constants": {"about": "log₁₀ of rates in s⁻¹ over one saddle at one site, by harmonic transition-state theory. Each takes its method's energies, and r²SCAN+rVV10's quantum vibrations of the atoms that the zero-point terms cover, with those under 50 cm⁻¹ raised to that. The spread is that of the methods with dispersion. It isn't the whole error, since tunnelling, other paths, anharmonic motion and the other atoms' entropy are left out. None is given where a barrier is too low for the theory, or from a molecule that the method binds by under 3kT. They haven't been checked against measurements, and aren't rates of growth or etching.", "tables": [{"of": "From the surface before the step over the saddle. Another stretch of the step rises by more than this barrier, so the whole step can be slower.", "rates": [{"celsius": 100, "log10_per_second": {"r²SCAN+rVV10": 6.7, "CCSD(T) on a cluster": 5.9, "HSE06-D3(BJ)": 5.9, "rev-vdW-DF2": 7.0, "RPBE": 5.1, "ωB97M-V on a cluster": 6.2}, "spread_in_decades": 1.1}, {"celsius": 200, "log10_per_second": {"r²SCAN+rVV10": 7.9, "CCSD(T) on a cluster": 7.3, "HSE06-D3(BJ)": 7.3, "rev-vdW-DF2": 8.2, "RPBE": 6.7, "ωB97M-V on a cluster": 7.5}, "spread_in_decades": 0.9}, {"celsius": 300, "log10_per_second": {"r²SCAN+rVV10": 8.7, "CCSD(T) on a cluster": 8.2, "HSE06-D3(BJ)": 8.2, "rev-vdW-DF2": 8.9, "RPBE": 7.7, "ωB97M-V on a cluster": 8.4}, "spread_in_decades": 0.7}, {"celsius": 400, "log10_per_second": {"r²SCAN+rVV10": 9.3, "CCSD(T) on a cluster": 8.8, "HSE06-D3(BJ)": 8.8, "rev-vdW-DF2": 9.4, "RPBE": 8.4, "ωB97M-V on a cluster": 9.0}, "spread_in_decades": 0.6}]}, {"of": "Backwards from the path's end over the saddle. The molecule can desorb instead, so this doesn't rank gases by how readily they react.", "rates": [{"celsius": 100, "log10_per_second": {"r²SCAN+rVV10": 1.6, "CCSD(T) on a cluster": 0.8, "HSE06-D3(BJ)": 1.5, "rev-vdW-DF2": 2.6, "RPBE": 0.9, "ωB97M-V on a cluster": 1.2}, "spread_in_decades": 1.8}, {"celsius": 200, "log10_per_second": {"r²SCAN+rVV10": 4.0, "CCSD(T) on a cluster": 3.3, "HSE06-D3(BJ)": 3.9, "rev-vdW-DF2": 4.8, "RPBE": 3.4, "ωB97M-V on a cluster": 3.7}, "spread_in_decades": 1.5}, {"celsius": 300, "log10_per_second": {"r²SCAN+rVV10": 5.5, "CCSD(T) on a cluster": 5.0, "HSE06-D3(BJ)": 5.4, "rev-vdW-DF2": 6.2, "RPBE": null, "ωB97M-V on a cluster": 5.3}, "spread_in_decades": 1.2}, {"celsius": 400, "log10_per_second": {"r²SCAN+rVV10": 6.6, "CCSD(T) on a cluster": 6.2, "HSE06-D3(BJ)": 6.6, "rev-vdW-DF2": 7.2, "RPBE": null, "ωB97M-V on a cluster": 6.4}, "spread_in_decades": 1.0}]}]}, "notes": ["A separate search over sites and conformers found no product of this equation alone that lies more than 0.05 eV below this path's.", "HSE06-D3(BJ)'s exact exchange is on VASP's coarser grid (PRECFOCK = Fast). "], "states": {"about": "All of these are r²SCAN+rVV10's, unless a key names another method. An atom's number is its place in the cell, and a bonded neighbour is any atom within about 1.3 times the sum of the covalent radii, which at a saddle can be a mere contact. Energies count from the surface before the step, with any arriving gas far away. An imaginary wavenumber is from DFT's curvature along a direction that the optimiser's model gave, so its size is roughly a lower limit. A slab's gap and edges are those of the whole thin slab at its k-points, surface states and underside included, so they aren't the material's own. Where a molecule has no bound empty level, its LUMO is a state of its box. The dipole is the whole cell's, and is positive where its positive end is on top. Bader's charges are from VASP's smooth valence density, in basins that critic2 found, and in tests lay up to 0.23 e from those of our DFT code (about 6% of Si's, and 10% of H's). ", "in_order": [{"state": "the surface before the step", "is": "a minimum", "energy_eV": 0.0, "lengths_Å": {"H97–N105": 3.93, "Si101–O96": 3.95, "O96–H97": 0.97, "Si101–N105": 1.73}, "bonded_neighbours_Å": {"O96": "H97 0.97, Si72 1.63", "H97": "O96 0.97", "Si101": "H103 1.48, H102 1.48, O100 1.65, N105 1.73", "N105": "C104 1.47, C106 1.47, Si101 1.73"}, "bader_charges_e": {"O96": -1.47, "H97": 0.68, "Si101": 2.88, "N105": -1.52}, "gap_eV": {"r²SCAN+rVV10": 4.89, "HSE06-D3(BJ)": 5.79}, "band_edges_from_the_vacuum_eV": {"r²SCAN+rVV10": {"highest_filled": -6.61, "lowest_empty": -1.72}, "HSE06-D3(BJ)": {"highest_filled": -7.3, "lowest_empty": -1.51}}, "dipole_e_Å": -0.33}, {"state": "the path's start", "is": "a minimum", "energy_eV": 0.04, "lengths_Å": {"H97–N105": 1.66, "Si101–O96": 3.49, "O96–H97": 1.02, "Si101–N105": 1.74}}, {"state": "the saddle", "is": "a saddle", "energy_eV": 0.38, "lengths_Å": {"H97–N105": 1.04, "Si101–O96": 2.41, "O96–H97": 1.76, "Si101–N105": 1.87}, "angles_deg": {"O96–H97–N105": 126, "Si101–N105–H97": 99, "H97–O96–Si101": 64, "N105–Si101–O96": 71}, "bonded_neighbours_Å": {"O96": "Si72 1.58", "H97": "N105 1.04", "Si101": "H102 1.45, H103 1.49, O100 1.61, N105 1.87", "N105": "H97 1.04, C106 1.48, C104 1.48, Si101 1.87"}, "bader_charges_e": {"O96": -1.54, "H97": 0.55, "Si101": 2.88, "N105": -1.43}, "gap_eV": {"r²SCAN+rVV10": 5.73, "HSE06-D3(BJ)": 6.7}, "dipole_e_Å": 0.48}, {"state": "the path's end", "is": "a minimum", "energy_eV": -0.47, "lengths_Å": {"H97–N105": 1.02, "Si101–O96": 1.7, "O96–H97": 2.71, "Si101–N105": 2.14}, "bonded_neighbours_Å": {"O96": "Si72 1.63, Si101 1.70", "H97": "N105 1.02", "Si101": "H102 1.47, H103 1.49, O96 1.70, O100 1.71, N105 2.14", "N105": "H97 1.02, C104 1.47, C106 1.47, Si101 2.14"}, "bader_charges_e": {"O96": -1.62, "H97": 0.5, "Si101": 2.94, "N105": -1.3}, "gap_eV": {"r²SCAN+rVV10": 5.54, "HSE06-D3(BJ)": 6.43}, "dipole_e_Å": 0.03}, {"state": "the surface after the step", "is": "a minimum", "lengths_Å": {"Si101–O96": 1.66}, "stiff_vibrations_per_cm": [2282, 2355], "bonded_neighbours_Å": {"O96": "Si72 1.63, Si101 1.66", "Si101": "H102 1.46, H103 1.47, O100 1.64, O96 1.66"}, "bader_charges_e": {"O96": -1.63, "Si101": 2.95}, "gap_eV": {"r²SCAN+rVV10": 6.2, "HSE06-D3(BJ)": 7.11}, "band_edges_from_the_vacuum_eV": {"r²SCAN+rVV10": {"highest_filled": -8.09, "lowest_empty": -1.89}, "HSE06-D3(BJ)": {"highest_filled": -8.82, "lowest_empty": -1.71}}, "dipole_e_Å": -0.51}, {"state": "the leaving gas", "is": "a molecule of C₂H₇N", "lengths_Å": {"H97–N105": 1.01}, "bonded_neighbours_Å": {"H97": "N105 1.01", "N105": "H97 1.01, C106 1.45, C104 1.45"}, "bader_charges_e": {"H97": 0.39, "N105": -1.14}, "homo_lumo_gap_eV": {"r²SCAN+rVV10": 5.13, "HSE06-D3(BJ)": 5.61}}]}, "structures": {"about": "Positions in Å of the reacting groups and the atoms that hold them, with the vacuum along +z. The slab is periodic in its plane, so two bonded atoms may be printed a cell apart. The minima and saddles are r²SCAN+rVV10's.", "the path's start": "Si72 8.22 6.47 14.75; O96 8.21 5.12 15.65; H97 8.80 5.14 16.48; O100 11.41 5.31 15.81; Si101 11.25 4.71 17.32; H102 11.32 3.24 17.26; H103 12.31 5.30 18.16; C104 8.93 4.19 18.74; N105 9.66 5.13 17.89; C106 9.48 6.52 18.32; H107 9.08 3.17 18.38; H108 9.25 4.25 19.79; H109 7.86 4.41 18.69; H110 9.78 6.67 19.37; H111 10.07 7.20 17.70; H112 8.42 6.81 18.22", "the saddle": "Si72 8.27 6.36 14.74; O96 8.52 5.06 15.60; H97 8.55 5.03 17.36; O100 11.27 5.48 15.90; Si101 10.55 4.22 16.61; H102 10.03 3.11 15.84; H103 11.60 3.71 17.54; C104 8.99 3.59 18.82; N105 9.36 4.74 17.96; C106 9.85 5.91 18.72; H107 8.57 2.81 18.20; H108 9.89 3.23 19.33; H109 8.25 3.92 19.56; H110 10.79 5.65 19.20; H111 10.00 6.74 18.04; H112 9.11 6.18 19.48", "the path's end": "Si72 8.28 6.53 14.74; O96 8.49 5.24 15.71; H97 7.70 3.70 17.80; O100 11.05 5.38 15.77; Si101 9.76 4.96 16.81; H102 10.13 3.55 16.98; H103 10.01 6.02 17.83; C104 8.88 3.96 19.44; N105 8.23 4.46 18.22; C106 7.34 5.59 18.52; H107 9.45 3.05 19.20; H108 9.58 4.71 19.81; H109 8.15 3.73 20.22; H110 7.93 6.42 18.90; H111 6.85 5.91 17.60; H112 6.59 5.31 19.26"}, "run_times": ["search for the lowest product with the learned potential PET-MAD and D3(BJ), 2 runs (112 to 122 atoms): 451 to 609 s each on 16 vCPUs (Intel Xeon).", "first guesses at the step's saddles with the learned potential PET-MAD and D3(BJ), 2 runs (112 to 122 atoms): 808 to 874 s each on 16 vCPUs (AMD EPYC).", "relaxations with a learned potential, and not DFT, 2 runs (102 to 112 atoms): 19 to 73 s each on one shared H100.", "checks of the proposed structures with the learned potential PET-MAD and D3(BJ), 3 runs (112 to 122 atoms): 64 to 268 s each on 8 vCPUs (AMD EPYC).", "search for the step's paths with the learned potential PET-MAD and D3(BJ) (112 atoms): 5,275 s on 16 vCPUs (AMD EPYC).", "searches for saddles and their ends with a learned potential, and not DFT, 3 runs (112 atoms): 34 to 482 s each on one shared H100.", "single points of a molecule or a capped cluster in HSE06-D3(BJ), ωB97M-V, r²SCAN+rVV10, in a triple-zeta basis, in PySCF, 5 runs (10 to 20 atoms): 35 to 120 s each on 8 vCPUs (AMD EPYC, Intel Xeon).", "CCSD(T) of a molecule or a capped cluster in a triple-zeta basis, with MP2 in a quadruple-zeta one, in PySCF, 3 runs (20 atoms): 258 to 355 s each on 16 vCPUs (AMD EPYC, Intel Xeon).", "CCSD(T) of a molecule or a capped cluster in a triple-zeta basis, with MP2 in a quadruple-zeta one, in PySCF, 2 runs (10 atoms): 21 to 33 s each on 8 vCPUs (AMD EPYC, Intel Xeon)."]}